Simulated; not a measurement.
{"formula": "SnS2", "space_group": "P-3m1", "property": "the elastic constants, and the bulk, shear and Young's moduli, in a hybrid", "method": {"name": "small strains in a hybrid, starting from the crystal as relaxed in B3LYP", "program": "dft", "run_in": "B3LYP", "as_run": ["The DFT code strained the relaxed crystal in B3LYP. Its stresses are corrected for a coarse k-mesh by runs of r²SCAN."], "by_quantity": ["elastic constant C₁₁, elastic constant C₁₂, elastic constant C₁₃, elastic constant C₃₃, elastic constant C₄₄, elastic constant C₆₆: B3LYP; from a calculation that gave no moduli"], "in_general": "The crystal is strained slightly along each independent direction, in the hybrid that relaxed it and its own magnetic order. Each cell's atoms are relaxed on a coarse k-mesh, and r²SCAN's change of stress on a fine one corrects for that, except in a magnetic or correlated insulator, or where a strain nearly closes r²SCAN's gap. The moduli are Hill's means at 0 K. The DFT code relaxes the crystal and each strained cell's atoms, and gives the stresses. Our own scripts combine them and fit the constants."}, "notes": ["The DFT code strained the relaxed crystal in B3LYP. Its stresses are corrected for a coarse k-mesh by runs of r²SCAN."], "caution": "Some of these results are doubtful; see the notes after them.", "structure": {"cell": {"a": 3.74, "c": 8.835}, "sites": [["Sn", "1a", 0, 0, 0], ["S", "2d", "1/3", "2/3", 0.1643]], "relaxed_in": "B3LYP", "starting_structure": "a measured one from the Crystallography Open Database"}, "values": {"bulk_modulus_in_GPa": null, "shear_modulus_in_GPa": null, "Young's_modulus_in_GPa": null}, "notes_on_the_results": {"notes": ["Elastic constants in GPa (atoms relaxed under strains of about 1%, x along a and y in the plane of a and b): C₁₁ = 79.2, C₁₂ = 21.3, C₁₃ = 0.1, C₃₃ = 0.7, C₄₄ = 0.4, C₁₄ = 0.0.", "Hill's mean would give a bulk modulus of 11.6 GPa and a shear modulus of 7.9 GPa. Those may be far off, and don't count as results, since the strain ε₃ costs too little to tell whether the crystal is mechanically stable."], "on_the_method": {"caveats": ["Its layers, chains or molecules are all but unbound in this functional, so its volume probably depends on where the relaxation stopped."]}}, "run_times": {"this_calculation": ["r²SCAN relaxation in a fixed cell for the elastic constants, 5 runs (3 atoms, 243 k-points): from 7 s to 14 s (both of those: 4 steps) on 4 vCPUs (AMD EPYC), summing to 56 s.", "B3LYP relaxation in a fixed cell for the elastic constants, 4 runs (3 atoms, 75 k-points): from 14 s (1 step) to 31 s (3 steps) on 16 vCPUs, summing to 95 s.", "r²SCAN single point for the elastic constants, 8 runs (3 atoms): from 1 s (75 k-points) to 4 s (243 k-points) on 4 vCPUs (AMD EPYC), summing to 19 s.", "Together these used 30 vCPU-minutes."]}}